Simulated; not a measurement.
{"subject": "A step of wet etching: the Si–Si bond of SiF₃–Si(OH)₃, attacked in water by HF, with 3 further water molecules", "context": "The cluster is a free molecule that stands for one site of silicon, with no lattice to hold it. The etchant is met in dilute HF. Clusters and etchants are crossed systematically, so this needn't be a workable etch, and one step's rate isn't a film's etch rate.", "cluster_smiles": "O[Si:2](O)(O)[Si:1](F)(F)F", "etchant_smiles": "[FH:3]", "numbered_atoms": "1 is the centre, 2 leaves it, and 3 or an atom like it attacks. Protons on N, O, S and halogens are free to move, so the names are of the starting forms.", "total_charge": 0, "method": {"search": "A learned potential (OrbMol-v2), with a correction for the solvent that we fitted to DFT, searched at random for the complexes, intermediates and saddles, with protons passing directly or by way of the other molecules. It kept only paths on which the named etchant breaks the named bond, though a water may bind the centre too, and which leave the cluster's other bonds whole. So an attack by another of the molecules, on another bond or on a capping group may be faster. Most of that search ran on a quicker network that we taught to copy the potential, which then refined the lowest. All structures are closed shells, so no path by way of radicals, or of the solid's own electrons and holes, was searched.", "structures_and_vibrations": "B3LYP-D4 in PySCF, in a C-PCM continuum of water with SMD's radii (but at least 2 Å for metals), then converged the lowest candidates, followed each saddle downhill to both its ends by relaxations in short steps, and gave the vibrations, by differences of its forces. Its basis is def2-SVP on H to F, and def2-TZVP on heavier atoms without the main groups' f functions, with diffuse functions on N, chalcogens and halogens. Every structure, vibration and energy here is from DFT or beyond. ", "energies": "Final energies are single points by PySCF, in the def2-TZVPD basis with density fitting, in SMD's continuum of water at 25 °C, with SMD18's radii for Br and I and at least 2 Å for each metal. Elements past Kr have def2's scalar-relativistic core potentials, and there is no other relativity, no spin–orbit coupling and no counterpoise correction. The second continuum is C-PCM, with 1.2 times the van der Waals radii (1.32 Å for H, and at least 2.4 Å for metals) and no surface tensions. The values in a vacuum are on the same structures. There most ions with two or more negative charges don't bind their last electrons, which only the basis holds in. CCSD(T) is a composite estimate of its basis limit in a vacuum, with ωB97M-V's solvation energy added: Hartree–Fock in quadruple zeta, MP2's correlation extrapolated from triple and quadruple zeta (both by PySCF), and Psi4's DLPNO-CCSD(T) less its local MP2 in triple zeta, with its normal cut-offs, but for a tight one on pairs and looser ones on triples. The bases are jun-cc-pV(n+d)Z for H, B to F and Al to Cl, cc-pwCVnZ for the d block, and aug-cc-pwCVnZ less its highest diffuse shell for the heavier p block, with core potentials from Cu on. The d block's outer cores and the heavier p block's d shells are correlated, and other cores are frozen. On 14 small reactions of ours, the local approximation was 0.014 eV (0.6% of their mean size) from canonical CCSD(T) on average, and at most 0.04 eV (3%), and bound every complex a little too weakly.", "charges_and_bond_orders": "Charges, Wiberg's bond orders (both in intrinsic atomic orbitals) and frontier levels are ωB97M-V's in SMD. Atoms are numbered by their lines in that point's own structure, and angles are in degrees.", "free_energies": "A free energy adds to each method's energy the zero-point and thermal terms of a rigid rotor and harmonic oscillator, with Grimme's free-rotor entropy for soft modes, at 1 mol/L. Each state is the lowest arrangement that was found for it, with no symmetry number or entropy of conformers, so values are for one bond. Changes of conformer and of hydrogen bonds, the moves of protons away from an intermediate's centre or within the reactants' and products' complexes, and a metal's uptake of water are all taken to be fast.", "barriers_and_rates": "The barrier is the largest rise in free energy along the path, from the separate reactants, their complex, or any intermediate that is reached before that rise's top. B3LYP-D4, with estimated thermal terms, judges which minima off the path are so reached. But where such a minimum seemed deep enough to raise the barrier, and its way in lay within about 30 kJ/mol of that top, ωB97M-V at 25 °C settles it for all methods. Every method's barrier is along the path that is lowest by ωB97M-V, which needn't be its own lowest. Rates are Eyring's, with no tunnelling or recrossing. The continuum is that of pure water at 25 °C at every temperature, which is a rough stand-in for a hot or concentrated bath, and its own entropy is counted in the energy. Bringing molecules together costs a gas's entropy here, so a barrier from the separate reactants probably grows too fast with temperature, by roughly 15 kJ/mol in 100 K, and these rates give no reliable activation energy."}, "known_errors": "These calculations missed their check against measurements, in every method. On 31 measured rates of molecules in water, ωB97M-V's barriers are 13 kJ/mol (17%) off on average, which is over a hundredfold in rate. It orders 49 of 53 clearly different pairs of molecules' rates rightly, but its differences are about as far off as the measured ones are large. Against 19 etch rates of Si, Ge and their compounds, each taken as one site's barrier, it's 27 kJ/mol (30%) off, and orders only 16 of 21 clear pairs rightly, so it doesn't predict selectivities. Its 22 activation energies are 30 kJ/mol (51%) too low on average. No molecule tested an oxidation, fluoride's attack on Si, or any bond of Si or Ge but Si–O, and nothing tested HfO₂, ZrO₂, a low-k film or any III–V compound but AlN. For Si–Si and Si–H bonds, ωB97M-V's barriers are 4 kJ/mol (5%) off on average against five etch rates of silicon, in baths with no oxidant. In our own tests, three new searches in place of the one, with an earlier and less thorough way of following them up, moved 102 barriers by 4 kJ/mol (6%) on average, 13 of them by over 10, and by at most 26. Converging and vibrating the structures again in a triple-zeta basis on every atom moved 21 smaller cases' barriers by 1.2 kJ/mol (1.4%) on average, and by at most 4. The forces leave out the grid's response. Adding it, on a finer grid, moved 34 structures' free energies by 0.3 kJ/mol on average (0.4% of a typical barrier), and by at most 3.", "separate_reactants": {"about": "The zero of every level is the cluster alone at 1 mol/L, and the etchant together with its waters at 1 mol/L, each in the continuum.", "cluster": {"centre": "Si5", "centre's_charge": 1.6, "centre's_neighbours": [{"atoms": "Si5–Si2", "group": "Si(O)(O)(O), which leaves", "length_ang": 2.335, "bond_order": 0.81, "charge": 1.54}, {"atoms": "Si5–F6", "group": "F", "length_ang": 1.603, "bond_order": 0.64, "charge": -0.58, "hydrogen_bonds_accepted": 0, "angle_from_the_leaving_atom": 114}, {"atoms": "Si5–F7", "group": "F", "length_ang": 1.602, "bond_order": 0.64, "charge": -0.58, "hydrogen_bonds_accepted": 0, "angle_from_the_leaving_atom": 113}, {"atoms": "Si5–F8", "group": "F", "length_ang": 1.603, "bond_order": 0.64, "charge": -0.58, "hydrogen_bonds_accepted": 0, "angle_from_the_leaving_atom": 114}], "highest_filled_eV": -11.007, "lowest_empty_eV": 0.698}, "etchant_with_its_waters": {"molecules": "HF + 3 H₂O", "highest_filled_eV": -11.694}}, "mechanism": "associative: the centre takes a new group, and the bond breaks afterwards", "lowest_path_found": [{"point": "the reactants' complex", "molecules": "Si₂H₃O₃F₃ + HF + 3 H₂O", "free_energy_at_25_C_kJ_per_mol": {"ωB97M-V": 20.1, "PBE0-D3(BJ)": 16.2, "r²SCAN-D4": 15.4, "LC-ωPBE-D3(BJ)": 23.1, "ωB97M-V in C-PCM": 22.3}, "energy_without_thermal_terms_by_ωB97M-V_kJ_per_mol": -40.1, "centre": "Si5", "centre's_charge": 1.58, "centre's_neighbours": [{"atoms": "Si5–Si2", "group": "Si(O)(O)(O), which leaves", "length_ang": 2.344, "bond_order": 0.8, "charge": 1.55}, {"atoms": "Si5–F6", "group": "F", "length_ang": 1.604, "bond_order": 0.64, "charge": -0.58, "hydrogen_bonds_accepted": 0, "angle_from_the_leaving_atom": 114}, {"atoms": "Si5–F7", "group": "F", "length_ang": 1.605, "bond_order": 0.64, "charge": -0.58, "hydrogen_bonds_accepted": 0, "angle_from_the_leaving_atom": 115}, {"atoms": "Si5–F8", "group": "F", "length_ang": 1.612, "bond_order": 0.63, "charge": -0.57, "hydrogen_bonds_accepted": 1, "angle_from_the_leaving_atom": 113}]}, {"point": "saddle 1", "what": "Between the two ends of its descents, Si5–F9 forms, Si5–O10 forms and H20 moves from F9 to O11.", "unstable_mode_per_cm": "120i", "that_mode_mostly_changes": ["Si5–F9", "O11–H20"], "free_energy_at_25_C_kJ_per_mol": {"ωB97M-V": 44.9, "PBE0-D3(BJ)": 54.6, "r²SCAN-D4": 44.0, "LC-ωPBE-D3(BJ)": 50.9, "ωB97M-V in C-PCM": 53.8}, "energy_without_thermal_terms_by_ωB97M-V_kJ_per_mol": -13.4, "centre": "Si5", "centre's_charge": 1.55, "centre's_neighbours": [{"atoms": "Si5–Si2", "group": "Si(O)(O)(O), which leaves", "length_ang": 2.339, "bond_order": 0.81, "charge": 1.47}, {"atoms": "Si5–F6", "group": "F", "length_ang": 1.659, "bond_order": 0.55, "charge": -0.62, "hydrogen_bonds_accepted": 0, "angle_from_the_leaving_atom": 97}, {"atoms": "Si5–F7", "group": "F", "length_ang": 1.637, "bond_order": 0.59, "charge": -0.6, "hydrogen_bonds_accepted": 0, "angle_from_the_leaving_atom": 153}, {"atoms": "Si5–F8", "group": "F", "length_ang": 1.643, "bond_order": 0.56, "charge": -0.61, "hydrogen_bonds_accepted": 0, "angle_from_the_leaving_atom": 103}, {"atoms": "Si5–F9", "group": "FH", "length_ang": 2.324, "bond_order": 0.15, "charge": -0.55, "hydrogen_bonds_accepted": 0, "angle_from_the_leaving_atom": 78}, {"atoms": "Si5–O10", "group": "OH₂", "length_ang": 2.133, "bond_order": 0.28, "charge": -0.71, "hydrogen_bonds_accepted": 0, "angle_from_the_leaving_atom": 84}], "other_changing_bonds": [{"atoms": "F9–H20", "length_ang": 1.087, "bond_order": 0.46}, {"atoms": "O11–H20", "length_ang": 1.271, "bond_order": 0.36}]}, {"point": "intermediate 1", "what": "an adduct", "molecules": "Si₂H₅O₄F₄⁻ + H₃O⁺ + H₂O", "free_energy_at_25_C_kJ_per_mol": {"ωB97M-V": 18.2, "PBE0-D3(BJ)": 26.3, "r²SCAN-D4": 15.2, "LC-ωPBE-D3(BJ)": 21.3, "ωB97M-V in C-PCM": 32.7}, "energy_without_thermal_terms_by_ωB97M-V_kJ_per_mol": -42.9, "centre": "Si5", "centre's_charge": 1.61, "centre's_neighbours": [{"atoms": "Si5–Si2", "group": "Si(O)(O)(O), which leaves", "length_ang": 2.363, "bond_order": 0.79, "charge": 1.38}, {"atoms": "Si5–F6", "group": "F", "length_ang": 1.751, "bond_order": 0.43, "charge": -0.6, "hydrogen_bonds_accepted": 1, "angle_from_the_leaving_atom": 91}, {"atoms": "Si5–F7", "group": "F", "length_ang": 1.707, "bond_order": 0.49, "charge": -0.65, "hydrogen_bonds_accepted": 0, "angle_from_the_leaving_atom": 89}, {"atoms": "Si5–F8", "group": "F", "length_ang": 1.673, "bond_order": 0.54, "charge": -0.63, "hydrogen_bonds_accepted": 0, "angle_from_the_leaving_atom": 167}, {"atoms": "Si5–F9", "group": "F", "length_ang": 1.673, "bond_order": 0.53, "charge": -0.63, "hydrogen_bonds_accepted": 0, "angle_from_the_leaving_atom": 98}, {"atoms": "Si5–O10", "group": "OH₂", "length_ang": 2.139, "bond_order": 0.27, "charge": -0.7, "hydrogen_bonds_accepted": 0, "angle_from_the_leaving_atom": 85}], "imaginary_modes_counted_as_real_per_cm": ["30i"]}, {"point": "saddle 2", "what": "Between the two ends of its descents, Si5–Si2 breaks and H17 moves from O10 to O12.", "unstable_mode_per_cm": "48i", "that_mode_mostly_changes": ["Si2–Si5"], "free_energy_at_25_C_kJ_per_mol": {"ωB97M-V": 76.7, "PBE0-D3(BJ)": 99.7, "r²SCAN-D4": 92.2, "LC-ωPBE-D3(BJ)": 109.2, "ωB97M-V in C-PCM": 85.8}, "energy_without_thermal_terms_by_ωB97M-V_kJ_per_mol": 8.7, "centre": "Si5", "centre's_charge": 2.05, "centre's_neighbours": [{"atoms": "Si5–Si2", "group": "Si(O)(O)(O), which leaves", "length_ang": 3.75, "bond_order": 0.07, "charge": 0.91}, {"atoms": "Si5–F6", "group": "F", "length_ang": 1.641, "bond_order": 0.59, "charge": -0.6, "hydrogen_bonds_accepted": 0, "angle_from_the_leaving_atom": 80}, {"atoms": "Si5–F7", "group": "F", "length_ang": 1.62, "bond_order": 0.6, "charge": -0.6, "hydrogen_bonds_accepted": 0, "angle_from_the_leaving_atom": 174}, {"atoms": "Si5–F8", "group": "F", "length_ang": 1.658, "bond_order": 0.55, "charge": -0.62, "hydrogen_bonds_accepted": 0, "angle_from_the_leaving_atom": 82}, {"atoms": "Si5–F9", "group": "F", "length_ang": 1.66, "bond_order": 0.55, "charge": -0.63, "hydrogen_bonds_accepted": 0, "angle_from_the_leaving_atom": 82}, {"atoms": "Si5–O10", "group": "OH₂", "length_ang": 1.751, "bond_order": 0.53, "charge": -0.72, "hydrogen_bonds_accepted": 0, "angle_from_the_leaving_atom": 69}], "other_changing_bonds": [{"atoms": "O10–H17", "length_ang": 1.055, "bond_order": 0.59}, {"atoms": "O12–H17", "length_ang": 1.446, "bond_order": 0.23}]}, {"point": "intermediate 2", "what": "an intermediate with the bond broken and a new group on the centre", "molecules": "SiHOF₄⁻ + SiH₄O₃ + H₃O⁺ + H₂O", "free_energy_at_25_C_kJ_per_mol": {"ωB97M-V": 59.8, "PBE0-D3(BJ)": 78.5, "r²SCAN-D4": 69.7, "LC-ωPBE-D3(BJ)": 91.2, "ωB97M-V in C-PCM": 69.4}, "energy_without_thermal_terms_by_ωB97M-V_kJ_per_mol": -8.5, "centre": "Si5", "centre's_charge": 2.06, "centre's_neighbours": [{"atoms": "Si5–Si2", "group": "Si(O)(O)(O), which leaves", "length_ang": 4.731, "bond_order": 0, "charge": 0.89}, {"atoms": "Si5–F6", "group": "F", "length_ang": 1.729, "bond_order": 0.48, "charge": -0.61, "hydrogen_bonds_accepted": 1, "angle_from_the_leaving_atom": 50}, {"atoms": "Si5–F7", "group": "F", "length_ang": 1.63, "bond_order": 0.6, "charge": -0.6, "hydrogen_bonds_accepted": 0, "angle_from_the_leaving_atom": 131}, {"atoms": "Si5–F8", "group": "F", "length_ang": 1.632, "bond_order": 0.6, "charge": -0.6, "hydrogen_bonds_accepted": 0, "angle_from_the_leaving_atom": 89}, {"atoms": "Si5–F9", "group": "F", "length_ang": 1.677, "bond_order": 0.53, "charge": -0.64, "hydrogen_bonds_accepted": 0, "angle_from_the_leaving_atom": 132}, {"atoms": "Si5–O10", "group": "OH", "length_ang": 1.659, "bond_order": 0.69, "charge": -0.86, "hydrogen_bonds_accepted": 1, "angle_from_the_leaving_atom": 50}], "imaginary_modes_counted_as_real_per_cm": ["13i"]}, {"point": "saddle 3", "what": "Between the two ends of its descents, H17 moves from O12 to Si2.", "unstable_mode_per_cm": "527i", "that_mode_mostly_changes": ["Si2–H17", "O12–H17"], "free_energy_at_25_C_kJ_per_mol": {"ωB97M-V": 58.2, "PBE0-D3(BJ)": 70.6, "r²SCAN-D4": 58.8, "LC-ωPBE-D3(BJ)": 78.9, "ωB97M-V in C-PCM": 68.3}, "energy_without_thermal_terms_by_ωB97M-V_kJ_per_mol": 2.2, "note": "By ωB97M-V, with the thermal terms, it lies under a neighbouring minimum, and so is no barrier from that side.", "centre": "Si5", "centre's_charge": 2.06, "centre's_neighbours": [{"atoms": "Si5–Si2", "group": "Si(O)(O)(O), which leaves", "length_ang": 4.268, "bond_order": 0, "charge": 1.13}, {"atoms": "Si5–F6", "group": "F", "length_ang": 1.679, "bond_order": 0.54, "charge": -0.64, "hydrogen_bonds_accepted": 0, "angle_from_the_leaving_atom": 125}, {"atoms": "Si5–F7", "group": "F", "length_ang": 1.72, "bond_order": 0.48, "charge": -0.6, "hydrogen_bonds_accepted": 1, "angle_from_the_leaving_atom": 55}, {"atoms": "Si5–F8", "group": "F", "length_ang": 1.636, "bond_order": 0.59, "charge": -0.59, "hydrogen_bonds_accepted": 0, "angle_from_the_leaving_atom": 50}, {"atoms": "Si5–F9", "group": "F", "length_ang": 1.627, "bond_order": 0.61, "charge": -0.6, "hydrogen_bonds_accepted": 0, "angle_from_the_leaving_atom": 139}, {"atoms": "Si5–O10", "group": "OH", "length_ang": 1.667, "bond_order": 0.69, "charge": -0.87, "hydrogen_bonds_accepted": 1, "angle_from_the_leaving_atom": 81}], "other_changing_bonds": [{"atoms": "Si2–H17", "length_ang": 1.935, "bond_order": 0.43}, {"atoms": "O12–H17", "length_ang": 1.143, "bond_order": 0.46}], "other_imaginary_modes_counted_as_real_per_cm": ["55i"]}, {"point": "the products' complex", "molecules": "SiHOF₄⁻ + SiH₄O₃ + H₃O⁺ + H₂O", "free_energy_at_25_C_kJ_per_mol": {"ωB97M-V": -125.5, "PBE0-D3(BJ)": -106.6, "r²SCAN-D4": -127.2, "LC-ωPBE-D3(BJ)": -110.2, "ωB97M-V in C-PCM": -111.7}, "energy_without_thermal_terms_by_ωB97M-V_kJ_per_mol": -199.4, "centre": "Si5", "centre's_charge": 2.06, "centre's_neighbours": [{"atoms": "Si5–Si2", "group": "SiH(O)(O)(O), which leaves", "length_ang": 4.419, "bond_order": 0, "charge": 1.68}, {"atoms": "Si5–F6", "group": "F", "length_ang": 1.627, "bond_order": 0.61, "charge": -0.6, "hydrogen_bonds_accepted": 0}, {"atoms": "Si5–F7", "group": "F", "length_ang": 1.676, "bond_order": 0.54, "charge": -0.64, "hydrogen_bonds_accepted": 0}, {"atoms": "Si5–F8", "group": "F", "length_ang": 1.715, "bond_order": 0.48, "charge": -0.6, "hydrogen_bonds_accepted": 2}, {"atoms": "Si5–F9", "group": "F", "length_ang": 1.626, "bond_order": 0.61, "charge": -0.59, "hydrogen_bonds_accepted": 0}, {"atoms": "Si5–O12", "group": "OH", "length_ang": 1.683, "bond_order": 0.65, "charge": -0.85, "hydrogen_bonds_accepted": 2}]}], "barrier": {"at_25_C_kJ_per_mol": {"ωB97M-V": 78.7, "PBE0-D3(BJ)": 100.9, "r²SCAN-D4": 99.0, "LC-ωPBE-D3(BJ)": 109.8, "ωB97M-V in C-PCM": 85.8}, "range_over_the_methods_kJ_per_mol": 31.1, "that_range_as_percent_of_ωB97M-V's_barrier": 40, "by_ωB97M-V_it_runs": "from intermediate 3, a side well that is reached more easily than that top, to saddle 2", "its_parts_by_ωB97M-V_kJ_per_mol": {"energy_in_a_vacuum": 122.6, "the_continuum": -42.9, "zero_point_energy": -1.6, "thermal_enthalpy": -1.2, "minus_T_times_entropy": 1.7}, "the_same_rise_by_the_structures'_B3LYP-D4_kJ_per_mol": 100.1}, "rates": [{"celsius": 25, "barrier_by_ωB97M-V_kJ_per_mol": 78.7, "log10_of_the_rate_per_second_with_1_mol_per_L_of_etchant": {"ωB97M-V": -1.0, "PBE0-D3(BJ)": -4.9, "r²SCAN-D4": -4.5, "LC-ωPBE-D3(BJ)": -6.4, "ωB97M-V in C-PCM": -2.2}, "log10_of_the_dilute_rate_constant_from_the_separate_reactants_by_ωB97M-V_L_per_mol_s": -0.6}, {"celsius": 80, "barrier_by_ωB97M-V_kJ_per_mol": 88.0, "log10_of_the_rate_per_second_with_1_mol_per_L_of_etchant": {"ωB97M-V": -0.1, "PBE0-D3(BJ)": -3.6, "r²SCAN-D4": -2.4, "LC-ωPBE-D3(BJ)": -4.9, "ωB97M-V in C-PCM": -1.5}}], "other_minima": [{"point": "intermediate 3", "what": "an adduct", "molecules": "Si₂H₃O₃F₄⁻ + H₃O⁺ + 2 H₂O", "free_energy_at_25_C_kJ_per_mol": {"ωB97M-V": -1.9, "PBE0-D3(BJ)": -1.2, "r²SCAN-D4": -6.8, "LC-ωPBE-D3(BJ)": -0.7, "ωB97M-V in C-PCM": 10.8}, "energy_without_thermal_terms_by_ωB97M-V_kJ_per_mol": -71.1, "centre": "Si5", "centre's_charge": 1.62, "centre's_neighbours": [{"atoms": "Si5–Si2", "group": "Si(O)(O)(O), which leaves", "length_ang": 2.343, "bond_order": 0.81, "charge": 1.44}, {"atoms": "Si5–F6", "group": "F", "length_ang": 1.638, "bond_order": 0.59, "charge": -0.6, "hydrogen_bonds_accepted": 0, "angle_from_the_leaving_atom": 123}, {"atoms": "Si5–F7", "group": "F", "length_ang": 1.753, "bond_order": 0.44, "charge": -0.61, "hydrogen_bonds_accepted": 1, "angle_from_the_leaving_atom": 92}, {"atoms": "Si5–F8", "group": "F", "length_ang": 1.636, "bond_order": 0.6, "charge": -0.6, "hydrogen_bonds_accepted": 0, "angle_from_the_leaving_atom": 123}, {"atoms": "Si5–F9", "group": "F", "length_ang": 1.706, "bond_order": 0.49, "charge": -0.65, "hydrogen_bonds_accepted": 0, "angle_from_the_leaving_atom": 89}]}], "net_reaction": {"about": "That bond's reaction with the neutral reagent, between separate molecules in the continuum with no explicit water, each at 1 mol/L but for water, which is pure. Against eight measured equilibria, ωB97M-V's net reactions are 28 kJ/mol (109%) too favourable for the four in which HF replaces a borate's OH, and 6 (47%) off on average for the rest. Against the NBS tables (Wagman et al., J. Phys. Chem. Ref. Data 11, Suppl. 2, 1982), ωB97M-V in SMD hydrates a lone HF 14 kJ/mol (43%) too weakly, and a water 4 kJ/mol (16%) too strongly, which by itself makes the side with HF too high.", "smiles": "F + O[Si](O)(O)[Si](F)(F)F >> F[Si](F)(F)F + O[SiH](O)O", "free_energy_at_25_C_kJ_per_mol": {"ωB97M-V": -147.0, "PBE0-D3(BJ)": -128.7, "r²SCAN-D4": -146.6, "LC-ωPBE-D3(BJ)": -130.8, "CCSD(T)": -150.7, "ωB97M-V in C-PCM": -148.3}, "energy_without_thermal_terms_by_ωB97M-V_kJ_per_mol": -138.2}, "other_saddles_or_held_points": {"about": "These are the structures' own B3LYP-D4 energies, with no thermal terms, above the reactants' complex. None is on the paths above.", "list": [{"between": ["the reactants' complex", "intermediate 3"], "is_a_saddle": true, "energy_kJ_per_mol": 8.5, "changing_bonds_ang": ["Si–F 2.25", "F–H 1.16", "O–H 1.19"]}, {"between": ["intermediate 1", "an adduct"], "is_a_saddle": true, "energy_kJ_per_mol": 72.5, "changing_bonds_ang": ["O–H 1.15", "O–H 1.39", "O–H 1.08", "O–H 1.27"]}, {"between": ["the products' complex", "an intermediate with the bond broken and a new group on the centre"], "is_a_saddle": true, "energy_kJ_per_mol": 74.9, "changing_bonds_ang": ["Si–H 2.31", "O–H 1.15", "O–H 1.28"]}, {"between": ["intermediate 2", "an adduct"], "is_a_saddle": true, "energy_kJ_per_mol": 90.5, "changing_bonds_ang": ["Si–Si 3.10"]}, {"between": ["intermediate 1", "an intermediate with the bond broken and a new group on the centre"], "is_a_saddle": true, "energy_kJ_per_mol": 92.7, "changing_bonds_ang": ["Si–Si 3.58"]}]}, "starts_in_the_search": 7583, "series": ["SiF₃ bound to a substituted Si, in which what changes is the group that leaves", "SiF₃–Si(OH)₃ with each etchant"], "structures_ang": {"the separate cluster": ["O 1.363 -0.586 1.087", "Si 0.091 0.315 0.614", "O -1.207 0.254 1.600", "O 0.373 1.918 0.498", "Si -0.400 -0.591 -1.482", "F 0.739 -0.324 -2.577", "F -1.744 0.005 -2.119", "F -0.609 -2.180 -1.470", "H 1.799 -0.452 1.944", "H -1.542 -0.602 1.909", "H 1.137 2.242 -0.004"], "the reactants' complex": ["O -0.818 -1.508 -1.291", "Si -1.555 -1.241 0.133", "O -2.746 -2.327 0.379", "O -2.117 0.273 0.310", "Si -0.060 -1.727 1.872", "F -0.005 -0.606 3.019", "F -0.353 -3.099 2.650", "F 1.468 -1.870 1.380", "F 1.590 2.108 1.242", "O 0.754 0.515 -2.101", "O -0.533 2.290 -0.469", "O 2.617 0.414 -0.137", "H -0.227 -0.804 -1.674", "H -3.527 -2.350 -0.196", "H -1.569 1.057 0.029", "H 0.174 2.403 0.205", "H 2.026 0.374 -0.935", "H 0.928 0.711 -3.035", "H 0.275 1.295 -1.730", "H -0.905 3.172 -0.627", "H 2.538 -0.456 0.289", "H 2.045 1.376 0.686"], "saddle 1": ["O -2.174 -0.154 -0.384", "Si -0.824 0.468 -1.127", "O -1.249 1.274 -2.510", "O 0.148 -0.688 -1.746", "Si 0.131 1.918 0.441", "F 1.710 1.734 -0.034", "F 0.514 2.381 1.963", "F -0.153 3.407 -0.194", "F 0.282 -0.129 1.530", "O -1.824 1.946 1.292", "O 2.221 -1.448 1.290", "O 1.171 -2.984 -0.614", "H -2.839 -0.627 -0.910", "H -1.774 2.084 -2.418", "H 0.444 -1.480 -1.243", "H 2.959 -0.925 0.934", "H -1.852 1.963 2.263", "H -2.340 1.162 1.003", "H 1.728 -3.445 -1.263", "H 1.198 -0.705 1.426", "H 0.560 -3.658 -0.273", "H 1.963 -2.092 0.574"], "intermediate 1": ["O -0.758 -1.679 0.160", "Si 0.252 -0.813 1.163", "O -0.804 0.250 1.917", "O 0.784 -1.744 2.432", "Si 1.970 0.037 -0.220", "F 1.073 1.514 -0.503", "F 2.738 -1.486 -0.154", "F 2.988 0.486 -1.469", "F 2.899 0.732 0.985", "O 0.814 -0.740 -1.843", "O -2.636 1.445 0.406", "O -1.249 1.856 -1.543", "H -1.564 -2.098 0.501", "H -0.471 0.791 2.650", "H 1.570 -2.290 2.276", "H -2.014 0.989 1.044", "H 1.335 -1.310 -2.432", "H 0.087 -1.297 -1.491", "H -1.940 1.647 -0.658", "H -3.351 0.813 0.222", "H -0.313 1.713 -1.212", "H -1.409 1.186 -2.230"], "saddle 2": ["O 3.475 0.906 0.035", "Si 1.798 0.734 0.233", "O 1.797 -0.592 1.303", "O 1.707 -0.499 -1.379", "Si -1.837 1.653 0.276", "F -1.154 3.145 0.288", "F -3.440 1.891 0.291", "F -1.620 1.548 1.916", "F -1.647 1.590 -1.372", "O -1.617 -0.084 0.255", "O -0.798 -1.368 -1.874", "O -0.619 -1.465 2.076", "H 3.764 1.761 -0.321", "H 2.536 -1.225 1.270", "H 2.095 -0.132 -2.193", "H 0.800 -0.836 -1.622", "H -1.274 -0.643 1.083", "H -1.387 -0.566 -0.599", "H -0.910 -2.332 -1.830", "H -1.177 -1.097 -2.728", "H -0.823 -1.174 2.979", "H 0.331 -1.215 1.915"], "intermediate 2": ["O 1.511 0.977 1.134", "Si 0.416 1.108 2.446", "O -0.952 1.023 1.416", "O 0.457 -0.865 2.767", "Si -0.849 -2.134 -0.759", "F -0.921 -2.181 0.968", "F -2.085 -3.197 -0.789", "F 0.659 -2.753 -0.673", "F -0.782 -2.133 -2.434", "O -1.102 -0.494 -0.753", "O 1.237 2.448 -1.114", "O -0.400 1.175 -2.486", "H 2.447 1.013 1.387", "H -1.800 1.238 1.835", "H -0.042 -1.423 2.109", "H 1.363 1.913 -0.283", "H -0.723 0.431 -1.826", "H -1.100 0.013 0.108", "H 0.178 -1.149 3.655", "H 2.115 2.520 -1.520", "H 0.037 0.738 -3.239", "H 0.335 1.732 -1.950"], "saddle 3": ["O 1.311 -2.753 0.332", "Si 0.510 -1.619 1.261", "O 0.176 -2.595 2.571", "O -1.203 -1.704 0.431", "Si 0.238 0.294 -2.544", "F 1.520 0.477 -3.612", "F -1.081 0.074 -1.462", "F 0.743 -1.216 -2.166", "F -0.830 0.445 -3.763", "O 0.718 1.596 -1.620", "O -1.283 2.414 2.191", "O 0.849 1.426 1.032", "H 1.556 -2.448 -0.557", "H -0.156 -2.152 3.367", "H -1.289 -1.078 -0.340", "H -1.570 -2.570 0.164", "H 0.783 0.295 1.185", "H 1.510 2.050 -1.948", "H -2.079 2.298 1.646", "H -1.222 3.372 2.338", "H 0.021 1.829 1.454", "H 0.777 1.564 0.041"], "the products' complex": ["O -2.264 -0.733 -1.001", "Si -1.251 -2.055 -0.888", "O -0.838 -2.323 0.673", "O 0.018 -1.685 -1.846", "Si 2.268 0.211 0.530", "F 2.752 -1.323 0.774", "F 3.716 0.580 -0.229", "F 0.787 -0.167 1.308", "F 2.565 1.307 1.694", "O -1.140 1.821 1.805", "O -1.067 1.607 -0.712", "O 1.382 0.612 -0.843", "H -3.092 -0.735 -0.494", "H -0.280 -1.644 1.102", "H -1.605 0.770 -0.883", "H 0.534 -0.877 -1.641", "H -0.106 1.326 -0.833", "H -0.814 2.663 2.164", "H -1.155 1.792 0.310", "H -0.432 1.170 1.977", "H 1.918 0.954 -1.578", "H -1.897 -3.271 -1.389"], "intermediate 3": ["O -1.340 0.739 0.987", "Si -1.088 -0.877 0.722", "O -1.477 -1.104 -0.875", "O -2.173 -1.813 1.538", "Si 1.120 -1.289 1.386", "F 2.148 -0.106 1.865", "F 1.718 -1.088 -0.249", "F 1.786 -2.783 1.408", "F 0.563 -1.479 2.988", "O -0.643 0.700 -2.781", "O 1.498 1.191 -1.517", "O 0.590 2.616 0.375", "H -2.219 1.120 0.822", "H -1.569 -2.008 -1.212", "H -2.009 -1.975 2.481", "H -0.514 0.268 -3.640", "H 0.655 1.017 -2.101", "H -1.025 0.010 -2.187", "H 1.698 0.317 -1.082", "H 1.187 1.815 -0.745", "H 1.213 2.714 1.113", "H -0.120 2.016 0.706"]}, "run_times": ["search by a learned potential (OrbMol-v2) plus a model of solvation, 3 runs (11 to 22 atoms): 85 to 1,315 s each on 16 vCPUs (AMD EPYC, Intel Xeon).", "convergence of saddles, with the descents to their ends, by B3LYP-D4 in C-PCM water, in PySCF, 8 runs (22 atoms): 234 to 1,498 s each on 8 vCPUs (AMD EPYC, Intel Xeon).", "relaxation of the lowest candidates by B3LYP-D4 in C-PCM water, in PySCF, 7 runs (22 atoms): 68 to 452 s each on 8 vCPUs (AMD EPYC, Intel Xeon).", "vibrations by B3LYP-D4 in C-PCM water, in PySCF, 8 runs (22 atoms): 511 to 914 s each on 16 vCPUs (AMD EPYC, Intel Xeon).", "def2-TZVPD single points in PySCF, in four functionals in SMD water, and in ωB97M-V also in C-PCM and a vacuum, 17 runs (2 to 22 atoms): 11 to 1,310 s each on 4 vCPUs (AMD EPYC, Intel Xeon).", "relaxation of the lowest candidates by B3LYP-D4 in C-PCM water, in PySCF, 5 runs (2 to 11 atoms): 12 to 205 s each on 4 vCPUs (AMD EPYC, Intel Xeon).", "vibrations by B3LYP-D4 in C-PCM water, in PySCF, 5 runs (2 to 11 atoms): 7 to 321 s each on 4 vCPUs (AMD EPYC, Intel Xeon).", "search by a learned potential (OrbMol-v2) plus a model of solvation, 3 runs (2 to 8 atoms): 11 to 155 s each on 4 vCPUs (AMD EPYC, Intel Xeon)."]}